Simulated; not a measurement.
{"formula": "PbCuAsS3", "space_group": "Pmn2_1", "property": "the gap in a hybrid whose share of exact exchange follows the crystal's screening", "method": {"name": "a dielectric-dependent hybrid, starting from the crystal as relaxed in r²SCAN", "program": "dft", "run_in": "DD-r²SCANH with spin–orbit coupling", "in_general": "DD-r²SCANH is r²SCAN with a share 1/ε∞ of exact exchange at every range. Elements beyond Ni bring spin–orbit coupling, except beside some lanthanides. Zero-point motion, narrowing wide gaps by up to 1 eV, is omitted. Allowing for both, over 39 solids (Riemelmoser et al., 2026, Nat. Commun. 17, 8323) its mean error was 0.1 eV for gaps under 4.5 eV and 0.4 above. HSE06 rivals it only below 2 eV. The DFT code gives the permittivity and the levels, and our own scripts find the band edges among them.", "caveats": ["This hybrid has no fitted number, but its authors chose r²SCAN as its base by agreement with measured band gaps, and this crystal may have been among those compared."]}, "notes": ["The DFT code calculated the crystal as relaxed in r²SCAN, with no atom moved, in the dielectric-dependent hybrid DD-r²SCANH, which here is r²SCAN with 11.9% exact exchange at every range."], "structure": {"cell": {"a": 7.615, "b": 8.148, "c": 8.954}, "sites": [["Pb", "2a", 0, 0.0485, 0], ["Pb", "2a", 0, 0.419, 0.308], ["Cu", "4b", 0.239, 0.226, 0.7304], ["As", "2a", 0, -0.0002, 0.4667], ["As", "2a", 0, 0.5671, 0.8814], ["S", "2a", 0, 0.2472, 0.5828], ["S", "2a", 0, 0.7177, 0.1], ["S", "4b", 0.2249, 0.0467, 0.3039], ["S", "4b", 0.2279, 0.3953, 0.9373]], "relaxed_in": "r²SCAN", "starting_structure": "a measured one from the Crystallography Open Database"}, "values": {"band_gap_by_DD-r²SCANH_in_eV": 1.29, "excess_of_the_least_direct_gap_over_the_band_gap_by_DD-r²SCANH_in_eV": 0.03, "electronic_permittivity_by_r²SCAN": 8.4}, "notes_on_the_results": {"notes": ["That share is the inverse of the electronic permittivity, which by perturbation theory in r²SCAN is 8.40, the mean of the principal values 8.07, 8.54 and 8.59.", "Band gap in DD-r²SCANH, with spin–orbit coupling: 1.29 eV, indirect, from Γ to a point near k = (0, 0.18, 0). At their nearest, the two edges' k-points lie 0.14 Å⁻¹ apart. The least direct gap is 1.32 eV, at a point near k = (0, 0.1, 0). Without the coupling the band gap is 1.76 eV. The change that the coupling makes was found on a coarser k-mesh. Here k is in the reciprocal axes of the conventional cell."]}, "run_times": {"this_calculation": ["r²SCAN DFPT permittivity and Born charges with their ground state (24 atoms, 54 k-points, 360-point k-mesh for the field's response in a reduced basis): 10 min on 32 vCPUs (AMD EPYC).", "r²SCAN-based global hybrid single point with band energies (24 atoms, 36 k-points, bands at 11 k-points): 5.0 min on 32 vCPUs (AMD EPYC).", "r²SCAN-based global hybrid single point with band energies (24 atoms, 8 k-points, bands at 9 k-points): 2.8 min on 16 vCPUs (AMD EPYC).", "r²SCAN+SOC single point with band energies (24 atoms, 3×3×3 k-mesh, with a search for the band edges over many further k-points): 18 min on 16 vCPUs (AMD EPYC).", "r²SCAN-based global hybrid+SOC single point with band energies (24 atoms, 8 k-points, bands at 2 k-points): 11 min on 32 vCPUs (AMD EPYC).", "Together these used 20 vCPU-hours."]}}